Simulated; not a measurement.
{"formula": "Fr2NaScCl6", "space_group": "Fm-3m", "property": "band gap", "method": {"name": "HSE06, without phonons or spin–orbit coupling, but for the values that name the coupling", "program": "dft"}, "notes": ["The change that spin–orbit coupling makes to the gap is from HSE06 made self-consistent with it.", "The remaining notes are on the crystal's structure and ground state.", "Nearly all the compounds of Fr from which the hull is built are copies of like elements' compounds, so a missing competing phase is likelier than usual."], "structure": {"cell": {"a": 10.484}, "sites": [["Fr", "8c", 0.25, 0.25, 0.25], ["Na", "4a", 0, 0, 0], ["Sc", "4b", 0.5, 0.5, 0.5], ["Cl", "24e", 0.2624, 0, 0]], "relaxed_in": "r²SCAN+rVV10", "starting_structure": "a guess, made by putting other elements into another crystal's structure, with its cell estimated from like compounds, by learned potentials and a fit to DFT's volumes"}, "values": {"band_gap_eV": 5.56, "gap_type": "direct", "valence_top_at": "Γ", "conduction_bottom_at": "Γ", "least_direct_gap_eV": 5.56, "band_gap_with_spin_orbit_eV": 5.53, "least_direct_gap_with_spin_orbit_eV": 5.53}, "ground_state": {"method": "r²SCAN+rVV10", "program": "dft", "energy_above_hull_meV_per_atom": 0, "band_gap_eV": 4.4, "band_gap_with_spin_orbit_eV": 4.37, "magnetic_order": "none"}, "notes_on_the_results": {"notes": ["The conduction bands are as low at X, to within 0.01 eV."], "on_the_method": {"known_error": "In our tests on ten ionic halides to which it gave 4 to 6 eV, HSE06 was 1.1 to 2.6 eV narrower than the measured band gap."}}, "run_times": {"this_property": ["HSE06 single point with band energies (10 atoms, 16 k-points, bands at 2 k-points): 12 s on 16 vCPUs (Intel Xeon).", "HSE06 single point (10 atoms, 16 k-points): 9 s on 16 vCPUs (Intel Xeon).", "HSE06+SOC single point (10 atoms, 16 k-points): 1.7 min on 32 vCPUs (Intel Xeon).", "Together these used 61 vCPU-minutes."]}}